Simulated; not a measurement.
{"formula": "La4PtAg3", "space_group": "Pmm2", "property": "electric field gradients and quadrupole couplings", "method": {"name": "r²SCAN", "program": "dft", "known_error": "These runs use's own PAW data, which differ from the ground state's."}, "notes": ["The gradients are for atoms at rest. Vzz is the tensor's principal value of largest size. A coupling is the size of eQVzz/h, for the isotope's tabulated quadrupole moment Q (Stone, IAEA, INDC(NDS)-0833, 2021). A site's number counts its element's sites in the structure's order.", "Spin–orbit coupling is left out, which can move the gradients at and beside Pt. In our tests it moved some heavy elements' by next to nothing, and Bi's in Bi₂Se₃ by over half.", "We haven't compared a gradient at Pt with measurement, so the known error doesn't cover it."], "caution": "Some of these results are doubtful; see the notes after them.", "values": {"sites": {"La1": {"Vzz_1e21_V_per_m2": -4.95, "asymmetry": 0.88, "isotope": "139La", "quadrupole_coupling_size_MHz": 24.6, "highest_NQR_line_MHz": 4.84}, "La2": {"Vzz_1e21_V_per_m2": -4.21, "asymmetry": 0.64, "isotope": "139La", "quadrupole_coupling_size_MHz": 21.0, "highest_NQR_line_MHz": 4.3}, "La3": {"Vzz_1e21_V_per_m2": -2.92, "asymmetry": 0.02, "isotope": "139La", "quadrupole_coupling_size_MHz": 14.5, "highest_NQR_line_MHz": 3.11}, "La4": {"Vzz_1e21_V_per_m2": 8.1, "asymmetry": 0.32, "isotope": "139La", "quadrupole_coupling_size_MHz": 40.3, "highest_NQR_line_MHz": 8.56}, "Pt": {"Vzz_1e21_V_per_m2": -17.3, "asymmetry": 0.08, "Vzz_axis": "along b"}, "Ag1": {"Vzz_1e21_V_per_m2": 5.15, "asymmetry": 0.66}, "Ag2": {"Vzz_1e21_V_per_m2": 7.51, "asymmetry": 0.19}, "Ag3": {"Vzz_1e21_V_per_m2": 6.66, "asymmetry": 0.57}}}, "structure": {"cell": {"a": 4.03, "b": 4.862, "c": 11.382}, "sites": [["La", "1a", 0, 0, 0], ["La", "1b", 0, 0.5, 0.2909], ["La", "1c", 0.5, 0, 0.5305], ["La", "1d", 0.5, 0.5, 0.7877], ["Pt", "1a", 0, 0, 0.7383], ["Ag", "1b", 0, 0.5, 0.5724], ["Ag", "1c", 0.5, 0, 0.2271], ["Ag", "1d", 0.5, 0.5, 0.0719]], "relaxed_in": "r²SCAN", "starting_structure": "a guess, made by putting other elements into a known structure and scaling its cell"}, "ground_state": {"method": "r²SCAN", "program": "dft", "energy_above_hull_meV_per_atom": 19, "magnetic_order": "none"}, "notes_on_the_results": {"notes": ["By Löwdin's projections in the DFT code, Pt's d orbitals hold 9.00 electrons, and dxy + dx²−y² − (dxz + dyz)/2 − dz² is 0.00, with z along the axis of Vzz. These counts move charge from anions to cations, so they compare only between sites with like neighbours, and to about 0.03 electron. A positive imbalance makes Vzz more positive, but uneven p orbitals, which aren't counted, often outweigh it.", "The gradient at Pt is what is left of large parts that cancel.", "At La1, La2, La3, La4, Ag1, Ag2 and Ag3, a coarser mesh of k-points may change the gradient by up to a quarter, or by 0.04 × 10²¹ V/m² where it is small.", "Where the asymmetry is near 1, Vzz's sign and axis say little."]}, "run_times": {"this_property": ["r²SCAN single point with electric field gradients (8 atoms, 1,680 k-points): 97 s on 16 vCPUs (Intel Xeon).", "r²SCAN single point with electric field gradients on a coarser k-mesh as a check (8 atoms, 792 k-points): 2.6 min on 4 vCPUs (Intel Xeon).", "r²SCAN single point (8 atoms, 378 k-points): 71 s on 4 vCPUs (Intel Xeon).", "Together these used 41 vCPU-minutes."]}}